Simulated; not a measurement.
{"formula": "RhPd6Pt12", "space_group": "R-3", "property": "orbital make-up of the electronic states", "method": {"name": "r²SCAN, with Löwdin's projections of the states", "program": "our DFT code", "known_error": "In our tests on 61 crystals, our DFT code and VASP agreed within 0.05 eV on a centre and 1 point on a share nine times in ten, but another choice of orbitals often changes a share by 10 to 60% of itself, and typically moves a centre by 0.1 eV, or by 0.3 for an early metal's d and 0.7 for a metal's p."}, "notes": ["Our DFT code projects the states on free atoms' orbitals, made orthogonal by Löwdin's method, and our own script averages over energy, so counts and shares are approximate.", "A shell's centre is the mean energy of the middle 80% of its filled states, over all its element's atoms, and its marks are the means around their 10% and 90% points. Its count includes its share of the bonds, so a formally empty shell has one too.", "Energies are from the Fermi level, and states are counted down to −12 eV. A shell may have gaps between its marks, so its centre is a mean and needn't be a level. Weight in a distant band can pull a mark far out, and the centre too.", "Densities of states are of both spins, and are converged to about 5%, except beside narrow peaks and in dips. Those at the Fermi level are averaged over about 0.1 eV, so beside a steep edge they take in its tail.", "The rest of the states lies in shells that aren't named, such as most elements' outer s, or in no orbital, as between the atoms. Most metals' empty p shells aren't projected on, so their neighbours' counts and shares take in part of that weight.", "These states are calculated without spin–orbit coupling, which would split Pt 5d.", "The remaining notes are on the crystal's structure and ground state.", "The magnetic orders were compared without spin–orbit coupling, which is strong on Rh, and can change which is lowest.", "r²SCAN can give a metal moments that are too large, or that the real one lacks, and can choose the wrong order."], "values": {"filled_shells": {"Rh 4d": {"electrons_per_atom": 8.1, "centre_eV": -2.65, "lower_mark_eV": -5.3, "upper_mark_eV": -0.4}, "Pd 4d": {"electrons_per_atom": 9.2, "centre_eV": -2.78, "lower_mark_eV": -5.2, "upper_mark_eV": -0.6}, "Pt 5d": {"electrons_per_atom": 8.9, "centre_eV": -3.35, "lower_mark_eV": -5.9, "upper_mark_eV": -0.6}}, "states_at_the_fermi_level_per_eV_per_atom": 1.38, "mean_states_per_eV_per_atom_in_ranges_from_the_fermi_level": {"−1.5 to 0 eV": 1.42, "−0.3 to 0 eV": 1.59, "0 to 0.3 eV": 1.17, "0 to 1.5 eV": 0.57}, "shares_at_the_fermi_level_percent": {"Pt 5d": 61, "Pd 4d": 29, "Rh 4d": 6, "the rest": 5}, "states_at_the_fermi_level_per_eV_per_atom_of_its_element": {"Rh 4d": 1.49, "Pd 4d": 1.25, "Pt 5d": 1.32}}, "structure": {"cell": {"a": 12.102, "c": 6.797}, "sites": [["Rh", "3a", 0, 0, 0], ["Pd", "18f", 0.0168, 0.1394, 0.6669], ["Pt", "18f", 0.0349, 0.2806, 0.3294], ["Pt", "18f", 0.0718, 0.5615, 0.6676]], "relaxed_in": "r²SCAN", "starting_structure": "a calculated one from the Alexandria database"}, "ground_state": {"method": "r²SCAN", "program": "our DFT code", "energy_above_hull_meV_per_atom": 14, "magnetic_order": "ferromagnetic"}, "notes_on_the_results": {"notes": ["Within 1.5 eV of the Fermi level the density of states, per eV and atom and averaged over about 0.1 eV, is highest (1.68) at −0.30 eV. Within 1.5 eV of the Fermi level it is lowest (0.24) at the upper end of that range."]}, "run_times": {"this_property": ["Our DFT code, r²SCAN single point with density of states (19 atoms, 6×6×6 k-mesh, 12×12×12 k-mesh for the density of states, spin-polarised): 2.1 min on 16 vCPUs (AMD EPYC)."]}}